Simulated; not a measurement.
{"formula": "Ag2SnTe2S", "space_group": "Cmc2_1", "property": "point defect", "of": {"defect": "S on Te's site"}, "method": {"name": "HSE06 supercell at one k-point, with the atoms held where r²SCAN+rVV10 left them after a search in PBEsol, and corrected for its size", "program": "VASP 6.6.1, with our DFT code for the band gap and the permittivities, and pydefect 0.10.1 for the correction"}, "notes": ["An electron that might trap itself beside it wasn't sought. Only the nearest neighbours are listed, so longer bonds may be left out.", "The remaining notes are on the crystal's structure and ground state.", "r²SCAN+rVV10 puts Cu's and Ag's filled d levels too high, so such a compound's gap is typically 0.6 to 1.1 eV too narrow, and can close."], "caution": "Some of these results are doubtful; see the notes after them.", "values": {"host_band_gap_eV": 0.59, "stable_charges": [0], "transition_levels": []}, "structure": {"cell": {"a": 13.343, "b": 7.507, "c": 7.085}, "sites": [["Ag", "8b", 0.1448, 0.1743, 0], ["Sn", "4a", 0, 0.3425, 0.4975], ["Te", "8b", 0.1694, 0.1762, 0.6142], ["S", "4a", 0, 0.3503, 0.1368]], "relaxed_in": "r²SCAN+rVV10", "starting_structure": "a calculated one from the Alexandria database"}, "ground_state": {"method": "r²SCAN+rVV10", "program": "our DFT code", "energy_above_hull_meV_per_atom": 72, "magnetic_order": "none"}, "notes_on_the_results": {"notes": ["Charges from +2 to −2 were calculated, in a supercell of 48 atoms whose images lie 10.3 Å apart. There, at one mean-value k-point, away from Γ, VASP relaxed 17 defect structures with PBEsol, and then, with r²SCAN+rVV10, the best at each charge that the defect held. A relaxation stops, often at its first step in the second functional, once it is predicted to gain under 4 meV more in the first or 8 meV in the second, and that gain is counted. One that runs out of steps may have up to 50 meV left. The size correction (after Kumagai and Oba) uses a static permittivity of 12.3 to 13.9 by axis, from our DFT code's perturbation theory with r²SCAN. That functional gives this crystal a direct gap of only 0.28 eV, so the permittivity is a rough one, from a coarse k-mesh that avoids the points of high symmetry.", "VASP then ran HSE06 on three of the defect's structures and on the perfect cell, with the atoms held. Those are the states that were stable in r²SCAN or might become so, and the hybrid hasn't tested any other charge. The valence-band top is the perfect cell's highest level, moved by r²SCAN's step from its k-point to the true top, and the gap of 0.6 eV is HSE06's by our DFT code. These values leave out spin–orbit coupling, which narrows the ground state's gap by 0.04 eV.", "The defect is neutral at every Fermi level, with no level found in the gap. No positive state was found to be stable in the gap. No negative state was found to be stable in the gap (though the crossing (0/−1) lies only 0.34 eV inside the conduction band).", "Counting from the valence-band top, the study from r²SCAN+rVV10's energies, in the same gap, has no level in the gap.", "At a charge of 0, it has 1 Sn at 2.41 Å and 3 Ag at 2.53 to 2.65 Å, where Te had 1 Sn at 2.71 Å and 3 Ag at 2.75 to 2.84 Å.", "At a charge of −2 at least one starting structure didn't settle, or rearranged the whole cell, and is left out."], "on_the_method": {"known_error": "This sort of defect wasn't checked systematically, but donors' levels deeper than 0.1 eV were 0.3 eV from measured ones on average, and anion vacancies' 0.5 eV."}}, "run_times": {"this_property": ["Our DFT code, r²SCAN single point, 2 runs (12 atoms): 15 s (36 k-points) and 29 s (120 k-points) on 4 vCPUs (AMD EPYC).", "Our DFT code, r²SCAN single point with band energies (12 atoms, 72 k-points, bands at 85 k-points): 23 s on 16 vCPUs (AMD EPYC).", "Our DFT code, r²SCAN single point with band energies, 2 runs (12 atoms, 72 k-points): 23 s (bands at 4 k-points) and 27 s (bands at 12 k-points) on 4 vCPUs (AMD EPYC).", "Our DFT code, HSE06 single point with band energies, 2 runs (12 atoms, 48 k-points): 3.9 min (bands at 3 k-points) and 4.5 min (bands at 4 k-points) on 16 vCPUs (AMD EPYC).", "Our DFT code, HSE06 single point (12 atoms, 48 k-points): 3.8 min on 16 vCPUs (AMD EPYC).", "Our DFT code, r²SCAN single point with band energies (12 atoms, 64 k-points, bands at 4 k-points): 20 s on 4 vCPUs (AMD EPYC).", "Our DFT code, r²SCAN DFPT permittivity and Born charges with their ground state (12 atoms, 3×3×3 k-mesh): 4.3 min on 16 vCPUs (AMD EPYC).", "Our DFT code, r²SCAN DFPT Γ-point phonons with their ground state (12 atoms, 3×3×3 k-mesh): 34 min on 16 vCPUs (AMD EPYC).", "pydefect, finite-size charge corrections, 17 runs: 2 to 3 s each on 4 vCPUs (AMD EPYC), summing to 48 s.", "Its runs, timed or not, include those on the perfect crystal, and the semilocal search for the defect's structures."]}}